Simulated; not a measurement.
{"formula": "ZnGaAlF6", "space_group": "P312", "property": "refractive index and optical absorption", "method": {"name": "r²SCAN by independent particles, moved to HSE06's gap, without excitons, local fields, phonons or spin–orbit coupling", "program": "dft", "known_error": "In our tests on 54 crystals with direct gaps over 1.2 eV, it missed the refractive index measured below the gap by 3% on average, while Abbe numbers were about a quarter too high, and absorption near the edge was often only half the measured."}, "notes": ["The onsets rest on HSE06's gap, which is too narrow in such halides, and leave out excitons, which lower a real edge and so take back part of that error. In our tests on five, that gap lay from 1.5 eV under the measured edge of absorption to 0.3 above it.", "The remaining notes are on the crystal's structure and ground state.", "The gap of a halide in r²SCAN is typically 25 to 35% too narrow, by our tests."], "structure": {"cell": {"a": 5.162, "c": 5.583}, "sites": [["Zn", "1a", 0, 0, 0], ["Ga", "1d", "1/3", "2/3", 0.5], ["Al", "1e", "2/3", "1/3", 0], ["F", "6l", 0.3644, 0.0572, 0.8156]], "relaxed_in": "r²SCAN", "starting_structure": "a calculated one from the Alexandria database"}, "values": {"refractive_index_at_long_wavelengths": 1.54, "electronic_permittivity": 2.36, "refractive_index_at_589_nm": 1.56, "refractive_index_at_589_nm_by_polarisation": {"across c": 1.56, "along c": 1.55}, "birefringence_at_long_wavelengths": 0.007, "birefringence_at_589_nm": 0.009, "abbe_number": 35, "onset_of_direct_absorption_at_1_per_μm_eV": 5.74, "onset_above_band_gap_eV": 0.2, "onset_of_direct_absorption_at_10_per_μm_eV": 5.89, "direct_absorption_at_589_nm_per_μm": 0, "efficiency_of_an_ideal_solar_cell_0.5_μm_thick_by_direct_absorption_percent": 0.0}, "ground_state": {"method": "r²SCAN", "program": "dft", "energy_above_hull_meV_per_atom": 118, "magnetic_order": "none"}, "notes_on_the_results": {"notes": ["Every transition is moved up by 0.82 eV, which makes the least direct gap 5.72 eV, as in HSE06. The band gap in HSE06 is 5.54 eV, and without phonons nothing is absorbed between the two.", "The transition across r²SCAN's least direct gap, at A, is allowed: its Kane energy 2|p|²/m is 2.82 eV, as a mean over polarisations (0.00 across c and 8.5 along c).", "Some polarisation reaches 1 per μm at 5.72 eV, and at 5.85 eV all of them do, a spread of 0.13 eV. By axis, it is first reached at 5.85 eV across c and 5.72 eV along c.", "Up to 13 eV, the mean ε₂, smoothed by 0.1 eV, has peaks of 3.0 at 6.5 eV, 2.5 at 7.4 eV, 1.5 at 9.0 eV and 1.1 at 10.5 eV."]}, "run_times": {"this_property": ["HSE06 single point with band energies (9 atoms, 4×4×4 k-mesh, bands at 1 k-point): 13 s on 16 vCPUs (AMD EPYC).", "r²SCAN single point with independent-particle optics (9 atoms, 150 k-points, 75-point k-mesh for the optics, 63 bands, k·p interpolation between the k-points): 27 s on 4 vCPUs (AMD EPYC).", "r²SCAN single point with independent-particle optics (9 atoms, 150 k-points, 1 k-point for the optics, 18 empty bands): 12 s on 4 vCPUs (AMD EPYC).", "Together these used 6.1 vCPU-minutes."]}}